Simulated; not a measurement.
{"formula": "HfZrGe4", "space_group": "Amm2", "property": "Bader charges", "method": {"name": "r²SCAN, with Bader's analysis of the density", "program": "our DFT code", "known_error": "In our tests on over 100 crystals, our DFT code's and VASP's mean charges of an element differed by 0.01 e in the median, and by about 0.3 e at most, in perchlorates, where our DFT code's match a calculation with all the electrons."}, "notes": ["Sites are numbered by element in the order of the structure's list, and are given only where an element's atoms differ by 0.05 e or more.", "A Bader charge is not an oxidation state: in a salt it's usually smaller, and in an alloy it also counts how the atoms share the space.", "Our own script averages the atoms' charges, and gives any maximum of the density on a bond between two like atoms of a non-metal or metalloid to those atoms.", "Electrons between the atoms, as in an electride, count as an atom's unless the density has a maximum there.", "The values leave out spin–orbit coupling."], "values": {"mean_charges_e": {"Hf": 1.52, "Zr": 1.47, "Ge": -0.75}, "charges_of_unlike_sites_e": {"Ge1": -0.58, "Ge2": -0.91, "Ge3": -0.93, "Ge4": -0.58}, "mean_basin_volumes_Å3": {"Hf": 14.3, "Zr": 14.4, "Ge": 19.9}}, "structure": {"cell": {"a": 3.758, "b": 3.8, "c": 15.142}, "sites": [["Hf", "2a", 0, 0, 0], ["Zr", "2b", 0.5, 0, 0.2127], ["Ge", "2a", 0, 0, 0.3573], ["Ge", "2a", 0, 0, 0.6629], ["Ge", "2b", 0.5, 0, 0.5465], ["Ge", "2b", 0.5, 0, 0.8569]], "relaxed_in": "r²SCAN", "starting_structure": "a calculated one, made by putting other elements into a structure from the Materials Project or the Crystallography Open Database and relaxing it with the learned potential PET-OMat"}, "ground_state": {"method": "r²SCAN", "program": "our DFT code", "energy_above_hull_meV_per_atom": 0, "magnetic_order": "none"}, "run_times": {"this_property": ["Our DFT code, r²SCAN single point with Bader charges (6 atoms, 800 k-points): 39 s on 4 vCPUs (AMD EPYC)."]}}